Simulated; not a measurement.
{"step": "SiCl2CH3* → SiClCH3* + Cl*", "face": "Ir(111)", "about": "Part of a network of reactions for the thermal atomic layer deposition of Ir on itself. The slab was cut from the crystal at rev-vdW-DF2's lattice (a = 3.859 Å), and is 11.1 Å thick, with its lowest 67% of atoms held. In rev-vdW-DF2's tests of this slab with Cl, CO and an adatom, a finer k-mesh than the energies' moved an energy of adsorption by up to 0.02 eV (1.0%), a wider cell (where the site was the same) by 0.05 eV (2.3%), and more held layers by 0.06 eV (2.9%), where the percentages are of those energies' mean size.", "method": "Plane-wave PAW DFT in our DFT code. rev-vdW-DF2 made the structures and vibrations, from starts that learned potentials proposed, and r²SCAN+rVV10, optB88-vdW and RPBE are single points on those structures. optB88-vdW is close kin to rev-vdW-DF2, so their agreement shows little, and RPBE has no dispersion, so it binds large fragments too weakly. A star marks what is adsorbed. Each fragment is alone in its cell on a clean face, where a film that grows is crowded and rough. Energies are electronic, with no zero-point energy unless they say so. The slab is Ir96, with its lowest 64 atoms held, in a cell of 1.03 nm² by 30 Å, with a dipole correction. Its k-mesh is 2×2 shifted for structures and 3×3 shifted for energies, which are extrapolated from a Gaussian smearing of 0.2 eV. Each energy had a search for lower electronic states. rev-vdW-DF2's also tested for a magnet, and the other methods have spin only where it found one. Wavenumbers are with the slab held still, so by the reduced mass the stretch of a bond to one of its atoms is too low, by up to about half where that atom is much the lighter. Reactants and products are each at their lowest found, and apart, from runs that aren't among those timed here. Atoms count as bonded within 1.22 times the sum of their covalent radii plus 0.1 Å, and hollows of different stacking aren't told apart.", "search": "The learned potential PET-MAD began 18 scans and 40 guesses with the bonds half made, and refined the lowest, which it also tried at 24 other places. Another learned potential climbed from 32 copies of the lowest tops. DFT tried 2 of the lowest paths, and a lower one may exist. Moves between sites and conformers are taken to be faster than the step. One calculator jumped between all these structures, which is the likely cause of any warning on its trajectory's energy.", "known_errors": ["Against 15 barriers of small molecules on Ru, Rh, Ir and NiAl, derived from measurements (three are those of functionals that match molecular beams, one of them RPBE), the mean absolute error was 0.41 eV (46% of the mean size) in rev-vdW-DF2, 0.50 (55%) in r²SCAN+rVV10, 0.35 (39%) in optB88-vdW and 0.16 (18%) in RPBE. On average rev-vdW-DF2 put the 7 from the gas 0.56 eV (77%) too low, the 5 splittings on the surface 0.29 eV (31%) too low and the 3 recombinations 0.28 eV (22%) too high. In rev-vdW-DF2, 29 differences between them of over 0.2 eV (0.87 on average) were 58% off, and 86% had the right sign. So rev-vdW-DF2 missed our pass mark (0.2 eV and 25%, with differences under 50% off and 85% right in sign). RPBE met it. Trends between faces are barely tested. No measured case had a halogen, a precursor or a large ligand, or was on Mo or a silicide.", "A random 162 steps were searched again on PET-MAD alone, about three times as hard and from another seed. In rev-vdW-DF2 its top was over 0.1 eV lower (about 14% of a typical barrier) in 24, and that much higher in 11. Only 10 of the lower ones were converged saddles that lead to the products, and those were at most 0.5 eV lower.", "As a test of the program alone, VASP made r²SCAN+rVV10 single points on the same structures for 1099 steps of smaller fragments without spin. Its barriers differed from our DFT code's by a mean 0.004 eV (0.6% of their mean size), and by at most 0.03."], "outcome": "The top is a saddle that was converged on DFT's forces, with a negative curvature along its mode. DFT relaxations from its two sides gave the structures before and after it. Those could stop at 0.05 eV/Å, so either may be a shelf and no true minimum.", "top_above_the_reactants_eV": {"rev-vdW-DF2": 0.28, "r²SCAN+rVV10": 0.25, "optB88-vdW": 0.37, "RPBE": 0.47, "range": "0.22 eV, 64% of their mean size (0.12 eV without RPBE)"}, "reaction_energy_eV": {"rev-vdW-DF2": -0.45, "r²SCAN+rVV10": -0.58, "optB88-vdW": -0.29, "RPBE": -0.2, "range": "0.38 eV, 100% of their mean size (0.29 eV without RPBE)", "signs": "agree"}, "rates": {"about": "By transition-state theory, at kT/h over the highest in free energy of the top and the two sides, with no tunnelling, diffusion or count of equivalent paths. Where two fragments meet, a constant is per site, and is to be multiplied by both coverages. The adsorbate's atoms vibrate harmonically on a rigid slab, with imaginary modes and those under 50 cm⁻¹ raised to that, which understates the entropy of what is loosely bound.", "°C": [200, 300, 400], "forward": {"rev-vdW-DF2_zero_point_change_to_the_top_eV": -0.01, "rev-vdW-DF2_prefactor_over_the_top_at_300_°C_per_s": "1.7e+12", "log10_rate_constant_per_s": {"rev-vdW-DF2": [9.4, 9.9, 10.2], "r²SCAN+rVV10": [9.7, 10.2, 10.5], "optB88-vdW": [8.4, 9.1, 9.6], "RPBE": [7.4, 8.2, 8.9], "range": [2.3, 2.0, 1.6], "range_without_RPBE": [1.3, 1.1, 0.9]}}, "backward": {"rev-vdW-DF2_zero_point_change_to_the_top_eV": 0.0, "rev-vdW-DF2_prefactor_over_the_top_at_300_°C_per_s": "3.0e+12", "log10_rate_constant_per_s": {"rev-vdW-DF2": [4.7, 6.1, 7.1], "r²SCAN+rVV10": [3.6, 5.2, 6.3], "optB88-vdW": [5.4, 6.6, 7.5], "RPBE": [5.4, 6.6, 7.5], "range": [1.8, 1.4, 1.2], "range_without_RPBE": [1.8, 1.4, 1.2]}}}, "in_rev-vdW-DF2": {"apart": {"SiCl2CH3*": "Si to 1 Ir; Cl to 1 Ir", "SiClCH3*": "Si to 3 Ir; Cl to 1 Ir", "Cl*": "Cl to 3 Ir"}, "along_the_path": {"before": {"eV_against_the_top_on_the_structures_mesh": -0.28, "parting_Si5–Cl7_Å": 2.19, "bonded": "Si to 1 Ir; Cl to 1 Ir (×2)"}, "top": {"eV_against_the_top_on_the_structures_mesh": 0.0, "parting_Si5–Cl7_Å": 2.5, "bonded": "Si to 3 Ir; Cl to 1 Ir (×2)"}, "after": {"eV_against_the_top_on_the_structures_mesh": -0.31, "parting_Si5–Cl7_Å": 3.21, "bonded": "Si to 3 Ir; Cl to 1 Ir; Cl to 2 Ir"}}, "at_the_top": {"bonds_to_the_slab_Å": {"Si5–Ir(s)": [2.31, 2.45, 2.99], "Cl6–Ir(s)": [2.55], "Cl7–Ir(s)": [2.44]}, "own_bonds_Å": {"C1–H2": 1.1, "C1–H3": 1.1, "C1–H4": 1.1, "C1–Si5": 1.87, "Si5–Cl6": 2.19, "Si5–Cl7": 2.5}, "bader_charge_e": 0.49, "bader_charges_e": {"C1": -0.72, "H2": 0.04, "H3": 0.05, "H4": 0.04, "Si5": 2.13, "Cl6": -0.61, "Cl7": -0.45}, "work_function_eV": {"clean": 5.75, "with_it": 5.11}, "d_band_centre_of_the_bonded_atoms_when_clean_eV": -2.13, "largest_move_of_a_slab_atom_Å": 0.19, "wavenumbers_cm-1": "69i 58 72 128 134 143 173 186 201 252 306 379 699 761 778 1222 1387 1390 2944 3025 3046", "structure_Å": "C1 0.00 0.00 3.56; H2 0.59 0.27 4.44; H3 -0.80 0.74 3.41; H4 -0.45 -0.99 3.70; Si5 1.04 -0.06 2.01; Cl6 2.90 -1.07 2.60; Cl7 2.07 2.17 2.49; Ir(s) 0.28 -1.02 0.05; Ir(s) 3.11 -1.01 0.06; Ir(s) 1.68 1.44 0.18"}}, "run_times": ["a search for a fragment's poses with the learned potential PET-MAD (103 atoms): 846 s on 16 vCPUs (Intel Xeon).", "a search for a step's saddles with the learned potential PET-MAD (103 atoms): 630 s on 16 vCPUs (AMD EPYC).", "rev-vdW-DF2 search for a saddle and its ends in our DFT code, with the learned potential PET-MAD choosing the steps (103 atoms): 2,628 s on 16 vCPUs (Intel Xeon).", "rev-vdW-DF2 relaxation of a slab in our DFT code (96 atoms): 58 s on 16 vCPUs (AMD EPYC).", "rev-vdW-DF2 single point on a slab in our DFT code, with a search for lower electronic states, 3 runs (96 to 103 atoms): 37 to 477 s each on 16 vCPUs (AMD EPYC).", "r²SCAN+rVV10 single point on a slab in our DFT code, with a search for lower electronic states, 2 runs (96 to 103 atoms): 242 to 276 s each on 16 vCPUs (AMD EPYC).", "optB88-vdW single point on a slab in our DFT code, with a search for lower electronic states, 2 runs (96 to 103 atoms): 70 to 107 s each on 16 vCPUs (AMD EPYC).", "RPBE single point on a slab in our DFT code, with a search for lower electronic states, 2 runs (96 to 103 atoms): 52 to 77 s each on 16 vCPUs (AMD EPYC).", "searches for saddles and their ends with a learned potential, and not DFT (103 atoms): 14 s on one shared H100.", "rev-vdW-DF2 force constants of an adsorbate by finite differences in our DFT code, 2 runs (103 atoms): 467 to 1,769 s each on 16 vCPUs (AMD EPYC, Intel Xeon)."]}